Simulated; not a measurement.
{"title": "Diffusion of C through V₂N, as an interstitial", "series": ["C in conducting nitrides, between the sites", "Light impurities in V₂N, between the sites"], "method": "Plane-wave PAW DFT in VASP 6.6.1, in a neutral periodic cell of the ideal crystal, of fixed size, with no spin–orbit coupling. The supercells have no spin, though PBEsol tested the guest's main structures for a moment. The learned potentials PET-MAD-S 1.6 and PET-OMat-S 1.0 proposed structures and shaped the optimiser's steps, and give none of the values. r²SCAN relaxed them with quicker settings: a coarse 2×2×2 k-mesh, a smearing of 0.2 eV, a cutoff of 400 eV, and softer PAW datasets, some with fewer semicore shells. Those also gave the guest's force constants, by central differences with the host held still. Its final energies are single points at 500 eV, with the recommended or harder datasets, on a 6×6×6 mesh in the coarse mesh's density (Harris's energy), extrapolated from a smearing of 0.1 eV to none. For those each structure was given any symmetry that it had within 0.1 Å, and stretched to those datasets' lattice, which was relaxed at 800 eV. r²SCAN+rVV10, PBEsol and RPBE gave single points at those structures on the coarse mesh, stretched to each one's own lattice (for r²SCAN+rVV10 only to first order, by the pressure), and take r²SCAN's correction for the mesh and its force constants. Each relaxed its own gases and elements.", "search": "Between them the potentials found 36 forms and tried 148 paths. r²SCAN's runs on those that could matter numbered 41 for single points, 7 for relaxations and 5 for searches for saddles. Each new saddle that converged was followed down to its ends. Twenty random cases were searched again, harder and from another seed but with the same potentials. They gave no path that was over 0.02 eV (1%) lower. The guest may push out a host atom that stays near, but the crystal has no other defect. In a real film, grain boundaries are often much faster than the lattice.", "definitions": "A migration barrier is the highest saddle of the lowest path found on which the guest can travel without end in those directions, over its lowest form. Directions are on the conventional cell's three axes. The diffusivity is a lone interstitial's, from harmonic transition-state theory for each hop found, summed over the crystal's network of them. It counts only the guest's own vibrations, and leaves out the host's, tunnelling, recrossing, expansion, melting and changes of phase. The theory fails where a barrier is under a few kT, and an error of 0.1 eV is 0.75 decades at 400 °C. The activation energy and D₀ are those of the tangent to ln D against 1/kT. The permeability is the interstitials' steady flux times a film's thickness, with 1 bar of each named gas on one side and no guest on the other. It assumes a dilute solution, surfaces in equilibrium with the gases, and that no compound of the guest forms, so under a reactive gas it's only a coefficient, to be scaled down to the guest's real activity. A relaxation volume is the defect's swelling of the crystal at a fixed shape: the rise in the cell's pressure times its volume, over the bulk modulus for an even scaling of the perfect crystal. A free crystal's can differ much where the crystal is anisotropic or its atoms shift under pressure, and a small one even in sign. The strain energy is roughly what the even swelling would release, and hasn't been taken off.", "known_errors": "The main method was set against measurements of B, C, N or O in compounds: 1 of its activation energies was off by 8% (0.17 eV too high). That had too few cases for a verdict. Any other quantity here is unchecked. In tests, a still finer mesh moved barriers by up to 0.04 eV (3%) in eight cases, harder datasets at 600 eV by up to 0.01 eV (1%) in six, and a self-consistent density by as much in five. The fine mesh's own correction can be 0.2 eV (about 10%), so the path that the coarse one chose may not be quite the lowest. The cell's size wasn't tested. Relaxation volumes come from the coarse mesh, and were up to 12% off for five interstitials, and probably about 20% for copper's vacancy, though one doubtful test gave 50%. A hop that seemed to lie well under the highest had only one single point, which can miss its top.", "doubts": ["Some of these results are doubtful; see the notes after them."], "host": {"name": "V₂N", "structure": "ε-Fe₂N type, a hexagonal metal with half its octahedral holes filled", "space_group": "P-31m (162)", "r²SCAN lattice constants, Å": [4.882, 4.882, 4.52], "r²SCAN bulk modulus, under a uniform stretch with no relaxation, GPa": 287, "supercell": "108 sites, about 11 Å or more from their images", "formation energy, eV per atom": {"r²SCAN": -1.08, "r²SCAN+rVV10": -1.13, "PBEsol": -1.12, "RPBE": -0.84}, "r²SCAN mean Bader charges, e": {"V": 0.87, "N": -1.75}}, "traps": "In r²SCAN, the N vacancy binds this guest by 2.22 eV. Such traps lower the effective diffusivity, but not the steady permeation by interstitials.", "values": {"migration barrier along [0 0 1], eV": {"static": {"r²SCAN": 2.64, "r²SCAN+rVV10": 2.68, "PBEsol": 2.79, "RPBE": 2.52}, "with zero-point energies": {"r²SCAN": 2.6, "r²SCAN+rVV10": 2.65, "PBEsol": 2.78, "RPBE": 2.51}}, "migration barrier in all three dimensions, eV": {"static": {"r²SCAN": 2.72, "r²SCAN+rVV10": 2.73, "PBEsol": 2.82, "RPBE": 2.65}, "with zero-point energies": {"r²SCAN": 2.69, "r²SCAN+rVV10": 2.7, "PBEsol": 2.78, "RPBE": 2.61}}, "agreement": "r²SCAN, r²SCAN+rVV10, PBEsol and RPBE put the lowest static barrier from 2.52 to 2.79 eV, a spread of 10% of r²SCAN's value.", "diffusivity in the fastest direction": {"direction, in r²SCAN at 400 °C": "along [0 0 1]", "log₁₀ D, with D in m²/s": {"100 °C": {"r²SCAN": -41.9, "r²SCAN+rVV10": -42.5, "PBEsol": -43.9, "RPBE": -40.3}, "400 °C": {"r²SCAN": -26.5, "r²SCAN+rVV10": -26.8, "PBEsol": -27.2, "RPBE": -25.3}, "800 °C": {"r²SCAN": -19.4, "r²SCAN+rVV10": -19.4, "PBEsol": -19.7, "RPBE": -18.5}}, "activation energy at 400 °C, eV": {"r²SCAN": 2.55, "r²SCAN+rVV10": 2.59, "PBEsol": 2.74, "RPBE": 2.47}, "log₁₀ D₀ at 400 °C, with D₀ in m²/s": {"r²SCAN": -7.3, "r²SCAN+rVV10": -7.3, "PBEsol": -6.8, "RPBE": -6.8}}, "diffusivity in the slowest direction": {"direction, in r²SCAN at 400 °C": "within the (0 0 1) plane", "log₁₀ D, with D in m²/s": {"100 °C": {"r²SCAN": -43.0, "r²SCAN+rVV10": -43.2, "PBEsol": -44.3, "RPBE": -42.1}, "400 °C": {"r²SCAN": -26.8, "r²SCAN+rVV10": -26.9, "PBEsol": -27.5, "RPBE": -26.3}, "800 °C": {"r²SCAN": -19.4, "r²SCAN+rVV10": -19.5, "PBEsol": -19.8, "RPBE": -19.0}}, "activation energy at 400 °C, eV": {"r²SCAN": 2.68, "r²SCAN+rVV10": 2.69, "PBEsol": 2.78, "RPBE": 2.61}, "log₁₀ D₀ at 400 °C, with D₀ in m²/s": {"r²SCAN": -6.8, "r²SCAN+rVV10": -6.8, "PBEsol": -6.7, "RPBE": -6.7}}, "log₁₀ of the permeability in the fastest direction, in atoms m⁻¹ s⁻¹": {"under CH₄ and H₂": {"100 °C": {"r²SCAN": -19.7, "r²SCAN+rVV10": -18.3, "PBEsol": -21.2, "RPBE": -20.5}, "400 °C": {"r²SCAN": 1.1, "r²SCAN+rVV10": 1.8, "PBEsol": 0.4, "RPBE": 0.9}, "800 °C": {"r²SCAN": 10.9, "r²SCAN+rVV10": 11.5, "PBEsol": 10.7, "RPBE": 10.9}}}}, "the lowest form, in r²SCAN": {"form": "The guest lies 1.88 Å from the nearest site, which is one of V. Site with no atom of its own within 0.7 Å: N (2.1 Å from the guest). An atom of N (4.2 Å from the guest) lies off the sites, or shares one.", "guest's nearest atoms' distances, Å": {"V": [1.96, 1.96, 1.96, 2.05, 2.05, 2.05], "N": [2.53]}, "guest's Bader charge, e": -1.76, "guest's Bader volume, Å³": 10.1, "quanta of the guest's vibrations, meV": [84, 84, 85], "relaxation volume, Å³": 4.8, "strain energy of the fixed cell, eV": 0.02, "atoms around the guest (x y z from it, Å)": "V 0.79 -1.46 -1.04; V 0.87 1.41 -1.04; V -1.66 0.05 -1.04; V 1.60 0.02 1.28; V -0.82 1.37 1.28; V -0.78 -1.39 1.28; N 0.00 0.00 2.53; N 2.46 1.41 0.14; N -0.01 -2.83 0.14; N -2.45 1.42 0.14; V 3.29 -0.04 -0.95; V -1.61 2.87 -0.95; V -1.68 -2.83 -0.95; V 1.66 -2.82 1.25; V 1.61 2.84 1.25; V -3.27 -0.02 1.25"}, "the highest saddle for travel along [0 0 1], in r²SCAN": {"on a hop in which": "the guest moves 1.94 Å", "form": "The guest lies 1.2 Å from the nearest site, which is one of N. Site with no atom of its own within 0.7 Å: N (1.2 Å from the guest). An atom of N (3.3 Å from the guest) lies off the sites, or shares one.", "guest's nearest atoms' distances, Å": {"V": [1.82, 1.83, 1.98]}, "guest's Bader charge, e": -1.55, "guest's Bader volume, Å³": 11.3, "quanta of the guest's vibrations across the path, meV": [57, 112], "relaxation volume, Å³": 7.2, "strain energy of the fixed cell, eV": 0.04, "atoms around the guest (x y z from it, Å)": "V 0.43 -1.77 -0.11; V 0.42 1.78 0.14; V -1.98 0.00 -0.01; V 1.24 0.02 -2.13; V 1.23 -0.02 2.16; N 2.11 1.44 1.14; N 2.11 -1.46 -1.14; V 2.87 -0.03 0.02; V -1.21 1.43 -2.19; V -1.18 -1.42 2.22; V -1.18 1.42 2.25; V -1.18 -1.46 -2.22; N -0.42 2.92 -1.18; N -0.40 -2.92 1.17; N -0.37 0.00 -3.23; N -2.81 1.41 1.11; N -2.81 -1.43 -1.12; N -0.37 -0.01 3.35"}, "the highest saddle for travel in all three dimensions, in r²SCAN": {"on a hop in which": "the guest moves 2.82 Å", "form": "The guest lies 1.36 Å from the nearest site, which is one of V.", "guest's nearest atoms' distances, Å": {"V": [1.8, 1.8, 2.3, 2.3, 2.3, 2.3]}, "guest's Bader charge, e": -1.4, "guest's Bader volume, Å³": 10.1, "quanta of the guest's vibrations across the path, meV": [59, 124], "relaxation volume, Å³": 5.9, "strain energy of the fixed cell, eV": 0.03, "atoms around the guest (x y z from it, Å)": "V 0.55 -0.96 1.42; V -0.55 0.96 -1.42; V 0.42 1.99 1.06; V 1.94 -0.63 -1.06; V -1.94 0.63 1.06; V -0.42 -1.99 -1.06; N 1.27 -2.20 0.02; N -1.27 2.20 -0.02; N -1.26 -0.69 -2.34; N 1.26 0.69 2.34; N -1.22 -0.74 2.34; N 1.22 0.74 -2.34; V -2.86 -0.69 -1.14; V 2.86 0.69 1.14; V 2.02 2.13 -1.14; V -2.02 -2.13 1.14"}, "path": {"about": "These hops can be repeated without end, with any steps between forms that differ by under 0.35 Å, which are taken to have no barrier and aren't listed. Energies here are r²SCAN's with the quicker settings, which can be 0.1 eV or more off, over form A, which is the lowest. A form with no energy wasn't fully relaxed in DFT, and its shape may be a learned potential's.", "forms": {"A": {"energy, eV": 0.0, "form": "The guest lies 1.88 Å from the nearest site, which is one of V. Site with no atom of its own within 0.7 Å: N (2.1 Å from the guest). An atom of N (4.2 Å from the guest) lies off the sites, or shares one.", "guest's nearest atoms' distances, Å": {"V": [1.96, 1.96, 1.96, 2.05, 2.05, 2.05], "N": [2.53]}}, "B": {"energy, eV": 0.2, "form": "The guest lies 1.96 Å from the nearest site, which is one of V.", "guest's nearest atoms' distances, Å": {"V": [1.99, 1.99, 1.99, 1.99, 1.99, 1.99], "N": [2.44, 2.44]}}, "C": {"energy, eV": 0.16, "form": "The guest is on a site of N, 0.18 Å from its centre. An atom of N (2.4 Å from the guest) lies off the sites, or shares one.", "guest's nearest atoms' distances, Å": {"V": [1.96, 1.96, 1.96, 2.05, 2.05, 2.05], "N": [2.44]}}, "D": {"energy, eV": 0.13, "form": "The guest is on a site of N, 0.02 Å from its centre. An atom of N (3.6 Å from the guest) lies off the sites, or shares one.", "guest's nearest atoms' distances, Å": {"V": [1.99, 2.0, 2.0, 2.01, 2.01, 2.01]}}, "E": {"energy, eV": 0.06, "form": "The guest is on a site of N, 0.01 Å from its centre. Site with no atom of its own within 0.7 Å: N (2.8 Å from the guest). An atom of N (3.5 Å from the guest) lies off the sites, or shares one. An atom of N (3.5 Å from the guest) lies off the sites, or shares one.", "guest's nearest atoms' distances, Å": {"V": [2.0, 2.0, 2.0, 2.0, 2.0, 2.0]}}}, "hops": [{"from": "A", "to": "B", "in which": "an atom of N moves 1.95 Å", "top, eV": 2.56}, {"from": "B", "to": "A", "in which": "an atom of N moves 1.95 Å", "top, eV": 2.56}, {"from": "A", "to": "C", "in which": "the guest moves 1.94 Å", "top, eV": 2.63}, {"from": "C", "to": "D", "in which": "an atom of N moves 2.83 Å", "top, eV": 2.57}, {"from": "D", "to": "E", "in which": "an atom of N moves 1.95 Å", "top, eV": 2.62}, {"from": "E", "to": "D", "in which": "an atom of N moves 1.95 Å", "top, eV": 2.62}, {"from": "D", "to": "C", "in which": "an atom of N moves 2.83 Å", "top, eV": 2.57}, {"from": "C", "to": "A", "in which": "the guest moves 1.94 Å", "top, eV": 2.63}]}, "notes_on_the_results": {"doubts": ["This crystal has empty places, and in the lowest interstitial at least one of its atoms has left its own site, which may take a high barrier. The values assume that such an atom stays near, though it may go off altogether and leave the guest with a vacancy. By the quicker settings, the guest in the undisturbed crystal lies about 0.2 eV higher, and would have a higher solution energy, a stronger binding to vacancies and perhaps a lower barrier, by up to that much."]}, "run_times": ["a perfect crystal, relaxed in r²SCAN in VASP, 4 runs (1 to 9 atoms): 64 to 2,169 s each on 32 vCPUs (AMD EPYC, Intel Xeon).", "a perfect crystal, relaxed in PBEsol in VASP, 3 runs (1 to 9 atoms): 40 to 711 s each on 32 vCPUs (AMD EPYC, Intel Xeon).", "a perfect crystal, relaxed in RPBE in VASP, 3 runs (1 to 9 atoms): 35 to 875 s each on 32 vCPUs (AMD EPYC, Intel Xeon).", "a perfect crystal, relaxed in r²SCAN+rVV10 in VASP, 3 runs (1 to 9 atoms): 68 to 1,196 s each on 32 vCPUs (AMD EPYC).", "a reference gas, relaxed in r²SCAN in VASP, with its vibrations, 3 runs (2 to 5 atoms): 197 to 443 s each on 16 vCPUs (AMD EPYC).", "a reference gas, relaxed in PBEsol in VASP, with its vibrations, 3 runs (2 to 5 atoms): 131 to 223 s each on 16 vCPUs (AMD EPYC).", "a reference gas, relaxed in RPBE in VASP, with its vibrations, 3 runs (2 to 5 atoms): 90 to 269 s each on 16 vCPUs (AMD EPYC, Intel Xeon).", "a reference gas, relaxed in r²SCAN+rVV10 in VASP, with its vibrations, 3 runs (2 to 5 atoms): 550 to 2,214 s each on 16 vCPUs (AMD EPYC).", "single points in r²SCAN and r²SCAN+rVV10 in VASP, with Bader charges by critic2, and r²SCAN's levels on the fine mesh, 9 runs (108 to 109 atoms): 4,364 to 15,663 s each on 32 vCPUs (AMD EPYC, Intel Xeon).", "a PBEsol single point in VASP, on the coarse mesh, 9 runs (108 to 109 atoms): 614 to 968 s each on 16 vCPUs (AMD EPYC, Intel Xeon).", "a RPBE single point in VASP, on the coarse mesh, 9 runs (108 to 109 atoms): 709 to 1,229 s each on 16 vCPUs (AMD EPYC, Intel Xeon).", "a search for forms and paths with the learned potential PET-MAD-S 1.6, which only proposes structures (109 atoms): 1,063 s on 8 vCPUs (Intel Xeon).", "a search for forms and paths with the learned potential PET-OMat-S 1.0, which only proposes structures (109 atoms): 830 s on 8 vCPUs (Intel Xeon).", "the choice of the next runs, with any further paths from the learned potential PET-MAD-S 1.6, 12 runs: 2 to 151 s each on 4 vCPUs (AMD EPYC, Intel Xeon).", "a r²SCAN single point in VASP, to screen a proposed structure, 41 runs (109 atoms): 362 to 1,903 s each on 16 vCPUs (AMD EPYC, Intel Xeon).", "a r²SCAN relaxation in VASP, with the guest's force constants, 7 runs (109 atoms): 1,643 to 3,489 s each on 32 vCPUs (AMD EPYC, Intel Xeon).", "a r²SCAN search for a saddle in VASP, with the guest's force constants and a descent to its ends, 5 runs (109 atoms): 2,796 to 5,833 s each on 32 vCPUs (AMD EPYC, Intel Xeon).", "PBEsol single points in VASP, with and without spin, 2 runs (109 atoms): 1,342 to 1,779 s each on 16 vCPUs (AMD EPYC)."]}